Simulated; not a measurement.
{"formula": "CaLa2YIr", "space_group": "P4/mmm", "property": "orbital make-up of the electronic states", "method": {"name": "r²SCAN, with Löwdin's projections of the states", "program": "our DFT code", "known_error": "In our tests on 61 crystals, our DFT code and VASP agreed within 0.05 eV on a centre and 1 point on a share nine times in ten, but another choice of orbitals often changes a share by 10 to 60% of itself, and typically moves a centre by 0.1 eV, or by 0.3 for an early metal's d and 0.7 for a metal's p."}, "notes": ["Our DFT code projects the states on free atoms' orbitals, made orthogonal by Löwdin's method, and our own script averages over energy, so counts and shares are approximate.", "A shell's centre is the mean energy of the middle 80% of its filled states, over all its element's atoms, and its marks are the means around their 10% and 90% points. Its count includes its share of the bonds, so a formally empty shell has one too.", "Energies are from the Fermi level, and states are counted down to −12 eV, or −17 for La 5d and Y 4d. A shell may have gaps between its marks, so its centre is a mean and needn't be a level. Weight in a distant band can pull a mark far out, and the centre too.", "Densities of states are of both spins, and are converged to about 5%, except beside narrow peaks and in dips. Those at the Fermi level are averaged over about 0.1 eV, so beside a steep edge they take in its tail.", "The rest of the states lies in shells that aren't named, such as most elements' outer s, or in no orbital, as between the atoms. Most metals' empty p shells aren't projected on, so their neighbours' counts and shares take in part of that weight.", "The empty d shell of Ca is projected on for the shares, and not for the counts.", "The d shells of Ca, La and Y are wide enough to take in part of the neighbours' states, so their weight in the filled states and at the Fermi level can be too high.", "The f shell of La is empty in the free atom, so its count is mixed in from other states, and its weight in the filled states and at the Fermi level depends much on the projection.", "These states are calculated without spin–orbit coupling, which would split Ir 5d."], "values": {"filled_shells": {"La 5d": {"electrons_per_atom": 2.3, "centre_eV": -1.8, "lower_mark_eV": -3.7, "upper_mark_eV": -0.2}, "La 4f": {"electrons_per_atom": 0.2, "centre_eV": -2.02, "lower_mark_eV": -3.4, "upper_mark_eV": -0.2}, "Y 4d": {"electrons_per_atom": 1.8, "centre_eV": -1.68, "lower_mark_eV": -3.7, "upper_mark_eV": -0.2}, "Ir 5d": {"electrons_per_atom": 8.0, "centre_eV": -3.23, "lower_mark_eV": -3.7, "upper_mark_eV": -2.3}}, "states_at_the_fermi_level_per_eV_per_atom": 1.33, "mean_states_per_eV_per_atom_in_ranges_from_the_fermi_level": {"−1.5 to 0 eV": 0.76, "−0.3 to 0 eV": 0.83, "0 to 0.3 eV": 1.87, "0 to 1.5 eV": 1.53}, "shares_at_the_fermi_level_percent": {"La 5d": 49, "Y 4d": 19, "Ca 3d": 10, "La 4f": 5, "Ir 5d": 3, "the rest": 14}, "states_at_the_fermi_level_per_eV_per_atom_of_its_element": {"Ca 3d": 0.69, "La 5d": 1.63, "La 4f": 0.16, "Y 4d": 1.28, "Ir 5d": 0.17}}, "structure": {"cell": {"a": 5.656, "c": 5.658}, "sites": [["Ca", "1a", 0, 0, 0], ["La", "2e", 0, 0.5, 0.5], ["Y", "1c", 0.5, 0.5, 0], ["Ir", "1d", 0.5, 0.5, 0.5]], "relaxed_in": "r²SCAN", "starting_structure": "a calculated one from the Alexandria database"}, "ground_state": {"method": "r²SCAN", "program": "our DFT code", "energy_above_hull_meV_per_atom": 77, "magnetic_order": "none"}, "notes_on_the_results": {"notes": ["Within 1.5 eV of the Fermi level the density of states, per eV and atom and averaged over about 0.1 eV, is highest (2.06) at +0.25 eV. Within 1.5 eV of the Fermi level it is lowest (0.49) at −1.00 eV."]}, "run_times": {"this_property": ["Our DFT code, r²SCAN single point with density of states, 2 runs (5 atoms, 7×7×7 k-mesh, 12×12×12 k-mesh for the density of states): 58 to 62 s each on 4 vCPUs (Intel Xeon).", "Of these, the runs added for the analysis of the shells (methods run: r²SCAN) used 3.9 vCPU-minutes.", "Of these, the runs added for the analysis of the Fermi level (methods run: r²SCAN) used 4.1 vCPU-minutes.", "A calculation may also rest on runs that weren't added for it."]}}